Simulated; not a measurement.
{"conductor": "Ru (hcp)", "space_group": "P6_3/mmc (194)", "shape": "a free-standing wire along [2-1-10]", "atoms_in_the_bare_cut's_repeat": "Ru14", "nominal_diameter_nm_at_r²SCAN's_lattice": 0.94, "series": ["The wires of Ru (hcp) along [2-1-10]"], "about": "The ballistic conductance counts the channels that are open along the current, with the atoms at rest. It's the most that this perfect periodic structure could pass, with ideal contacts, and isn't a resistivity: a real line conducts far less once it's longer than a mean free path, and roughness can scatter its surface's states most.", "method": "Plane-wave PAW DFT in VASP, in r²SCAN, PBEsol, RPBE and PBEsol+SOC, at 450 eV, with the datasets Ru_pv, about 11 Å of vacuum and no dipole correction. The structure is r²SCAN's, and in PBEsol and RPBE it's scaled evenly to that method's own bulk volume, without being relaxed again. PBEsol+SOC adds spin–orbit coupling to PBEsol's converged potential, without further self-consistency. The self-consistent run, which gives the work function, has a Gaussian smearing of 0.06 eV, and k-points that span 60 Å or more. In its fixed potential we took the bands and their slopes at 72 k-points in r²SCAN, on a mesh that is 3 times as fine near the Fermi level. Our own script then continued each level linearly across its cell of that mesh, found the chemical potential at 300 K, and averaged the number of open channels over the electrons' energies. The bulk's values are calculated likewise, along the same direction. The nominal diameter and cross-section are those of a cylinder that holds the conductor's atoms at the bulk's mean volume for an atom. The excess energy is at 0 K, over as much of the bulk crystal as its atoms make. 1 fΩ m² is 10⁻¹⁵ Ω m², and one quantum is 77.5 µS.", "structure_found_by": "Of the round cuts of about this diameter through the crystal, we took the one that breaks the fewest bonds for its girth, by a count of bonds and not by DFT. It keeps r²SCAN's bulk lattice along its axis, in the shortest repeat. PBEsol relaxed all its atoms, both as cut and from a shaken start with no symmetry. The shaken one ended no lower, to within 6 meV, so r²SCAN then relaxed the other. Longer repeats and other packings weren't searched, so it needn't be the lowest form, and a real wire might reconstruct or break up. r²SCAN's relaxation has 0.1 eV of smearing, and k-points that span 40 Å or more. With those it also tried a start with parallel moments and one with mixed signs. The cell is 0.017 eV lower with moments, so it was relaxed again with them, and the other methods start from those. Each method's final run also started from larger moments, whose state is taken, with no further relaxation, if it's over 3 meV lower. r²SCAN was also searched again with its final run's settings, from parallel and mixed moments, and the lowest settled state is taken if it's over 3 meV lower, in that method alone and with no further relaxation. Another magnetic order may be lower still.", "tests": "Our sums gave free electrons' exact conductance within 1% in one, two and three dimensions, but they can miscount at a node or a small gap, usually upwards, unless the mesh there is very fine. Several metals' bulk conductances are within about 1% of those that a second code, our DFT code, gave by another method, and CoSi's and CuAl2's within 3%. A finer mesh moved most tested bulks' by at most about 1%. In six wires, of Cu, Ru, Mo, NiAl, CoSi and NbAs, a cutoff of 600 eV, 5 Å more vacuum or denser k-points in the self-consistent run moved r²SCAN's conductance by at most 1.3%, its excess energy by 0.2% and its work function by 0.09 eV (2%). Two other settings matter more. ", "lab_check": "The conductance hasn't been checked against measurements. The work functions missed our check, on 24 clean faces of ten elements, in films of 1.5 nm or more, against Derry, Kern and Worth's recommended values (as arXiv:1902.07811 quotes them). On average r²SCAN's were 0.28 eV (5.9%) off, PBEsol's 0.20 eV (4.2%) and RPBE's 0.41 eV (8.7%), mostly too low, where our mark was 5%. Their changes between faces were 38 to 43% off, against a mark of 35%, though about 89% had the right sign.", "doubts": ["Some of these results are doubtful; see the notes after them."], "results": {"r²SCAN": {"ballistic_conductance_along": {"[2-1-10]": {"in_quanta_of_2e2_over_h": 14.1, "per_area_of_the_cross_section_per_fOhm_m2": 1.56, "the_bulk's_per_fOhm_m2": 1.46, "over_the_bulk's": 1.07, "quanta_with_the_chemical_potential_shifted_by_eV": {"-0.2": 13.7, "-0.1": 14.2, "+0.1": 14.8, "+0.2": 14.9}, "percent_in_the_up_spin": 48, "conductivity_over_the_bulk's_if_all_states_had_one_lifetime": 0.688}}, "density_of_states_at_the_chemical_potential_per_eV_and_atom_of_the_conductor": 1.06, "the_bulk's_density_of_states": 0.771, "work_function_eV": 4.6, "excess_energy_eV_per_atom": 1.183, "excess_energy_per_nominal_surface_J_m2": 3.3, "moments_in_the_atoms'_spheres_muB": {"least": -0.18, "most": 0.64, "sum": 1.72}}, "PBEsol": {"lengths_scaled_by": 0.9942, "ballistic_conductance_along": {"[2-1-10]": {"in_quanta_of_2e2_over_h": 16.2, "per_area_of_the_cross_section_per_fOhm_m2": 1.81, "the_bulk's_per_fOhm_m2": 1.47, "over_the_bulk's": 1.23, "quanta_with_the_chemical_potential_shifted_by_eV": {"-0.2": 14.8, "-0.1": 14.6, "+0.1": 15.0, "+0.2": 14.7}, "conductivity_over_the_bulk's_if_all_states_had_one_lifetime": 0.712}}, "density_of_states_at_the_chemical_potential_per_eV_and_atom_of_the_conductor": 1.61, "the_bulk's_density_of_states": 0.777, "work_function_eV": 4.74, "excess_energy_eV_per_atom": 1.249, "excess_energy_per_nominal_surface_J_m2": 3.53, "moments_in_the_atoms'_spheres_muB": "none"}, "RPBE": {"lengths_scaled_by": 1.0099, "ballistic_conductance_along": {"[2-1-10]": {"in_quanta_of_2e2_over_h": 16.1, "per_area_of_the_cross_section_per_fOhm_m2": 1.74, "the_bulk's_per_fOhm_m2": 1.43, "over_the_bulk's": 1.21, "quanta_with_the_chemical_potential_shifted_by_eV": {"-0.2": 14.5, "-0.1": 14.4, "+0.1": 14.7, "+0.2": 14.6}, "conductivity_over_the_bulk's_if_all_states_had_one_lifetime": 0.688}}, "density_of_states_at_the_chemical_potential_per_eV_and_atom_of_the_conductor": 1.75, "the_bulk's_density_of_states": 0.845, "work_function_eV": 4.45, "excess_energy_eV_per_atom": 1.023, "excess_energy_per_nominal_surface_J_m2": 2.8, "moments_in_the_atoms'_spheres_muB": "none"}, "PBEsol+SOC": {"lengths_scaled_by": 0.9942, "ballistic_conductance_along": {"[2-1-10]": {"in_quanta_of_2e2_over_h": 15.2, "per_area_of_the_cross_section_per_fOhm_m2": 1.7, "the_bulk's_per_fOhm_m2": 1.46, "over_the_bulk's": 1.17, "quanta_with_the_chemical_potential_shifted_by_eV": {"-0.2": 13.5, "-0.1": 14.2, "+0.1": 14.7, "+0.2": 14.3}, "conductivity_over_the_bulk's_if_all_states_had_one_lifetime": 0.658}}, "density_of_states_at_the_chemical_potential_per_eV_and_atom_of_the_conductor": 1.62, "the_bulk's_density_of_states": 0.78}}, "agreement_on_the_conductance_per_area": {"[2-1-10]": {"range_across_methods_as_percent_of_their_mean": 15, "it_is": "above the bulk's in every method"}}, "inside_the_wire": {"about": "In r²SCAN. The shares of the conductance along [2-1-10] weigh each state by its projections on the atoms' spheres, which favour d orbitals.", "a_bond_joins_atoms_of_the_ideal_cut_within_A": 3.17, "percent_of_the_bulk's_bonds_lost": 25, "mean_change_in_a_bond's_length_percent": -1.8, "widest_distance_across_between_nuclei_A": 8.7, "percent_of_atoms_that_lost_a_bond": 71, "percent_of_the_conductance_on_those": 79}, "structure_in_r²SCAN": {"repeat_A": [[2.7086, 0.0, 0.0]], "currents'_directions": {"[2-1-10]": [1.0, 0.0, 0.0]}, "atoms_A": [["Ru", 1.354, 4.191, 9.697], ["Ru", 1.354, 5.759, 7.537], ["Ru", 0.0, 3.383, 7.542], ["Ru", 0.0, 6.567, 9.692], ["Ru", 1.354, 4.198, 5.503], ["Ru", 1.354, 5.752, 11.731], ["Ru", 0.0, 1.953, 9.61], ["Ru", 0.0, 7.997, 7.624], ["Ru", 0.0, 6.439, 5.487], ["Ru", 0.0, 3.511, 11.746], ["Ru", 1.354, 8.799, 9.665], ["Ru", 1.354, 1.151, 7.569], ["Ru", 0.0, 1.974, 5.496], ["Ru", 0.0, 7.976, 11.738]], "their_moments_muB": [0.02, 0.02, -0.01, -0.01, 0.04, 0.04, 0.23, 0.23, 0.64, 0.64, 0.12, 0.12, -0.16, -0.16]}, "notes_on_the_results": {"doubts": ["It has moments in r²SCAN, unlike the bulk in these runs. r²SCAN tends to overestimate a metal's moments, so they may be too large or spurious.", "The methods differ by over half on the largest moment, which is part of their spread.", "Its moments gain only 17 meV, on few k-points, and weren't checked on denser ones, which removed some such gains in other wires."]}, "run_times": ["r²SCAN relaxation of a bulk crystal, in VASP, 2 runs (2 atoms): 24 to 67 s each on 16 vCPUs (AMD EPYC).", "r²SCAN bands of a bulk crystal, in VASP (2 atoms): 178 s on 16 vCPUs (AMD EPYC).", "PBEsol relaxation of a bulk crystal, in VASP, 2 runs (2 atoms): 9 to 29 s each on 16 vCPUs (AMD EPYC).", "PBEsol bands of a bulk crystal, in VASP (2 atoms): 74 s on 16 vCPUs (AMD EPYC).", "RPBE relaxation of a bulk crystal, in VASP, 2 runs (2 atoms): 18 to 44 s each on 16 vCPUs (AMD EPYC, Intel Xeon).", "RPBE bands of a bulk crystal, in VASP (2 atoms): 67 s on 16 vCPUs (AMD EPYC).", "PBEsol bands with spin–orbit coupling of a bulk crystal, in VASP (2 atoms): 340 s on 16 vCPUs (AMD EPYC).", "PBEsol relaxation of a wire, in VASP, 2 runs (14 atoms): 164 to 180 s each on 32 vCPUs (AMD EPYC).", "r²SCAN relaxation of a wire, in VASP, 2 runs (14 atoms): 244 to 355 s each on 32 vCPUs (AMD EPYC, Intel Xeon).", "r²SCAN single point of a wire, in VASP, 5 runs (14 atoms): 359 to 1,618 s each on 32 vCPUs (AMD EPYC, Intel Xeon).", "r²SCAN bands of a wire, in VASP (14 atoms): 1,759 s on 32 vCPUs (Intel Xeon).", "r²SCAN single point of a bulk crystal, in VASP (2 atoms): 160 s on 16 vCPUs (Intel Xeon).", "PBEsol bands of a wire, in VASP (14 atoms): 1,377 s on 32 vCPUs (AMD EPYC).", "PBEsol single point of a wire, in VASP (14 atoms): 245 s on 32 vCPUs (AMD EPYC).", "PBEsol single point of a bulk crystal, in VASP (2 atoms): 46 s on 16 vCPUs (Intel Xeon).", "RPBE bands of a wire, in VASP (14 atoms): 1,137 s on 32 vCPUs (Intel Xeon).", "RPBE single point of a wire, in VASP (14 atoms): 338 s on 32 vCPUs (AMD EPYC).", "RPBE single point of a bulk crystal, in VASP (2 atoms): 57 s on 16 vCPUs (Intel Xeon).", "PBEsol bands with spin–orbit coupling of a wire, in VASP (14 atoms): 2,177 s on 32 vCPUs (Intel Xeon)."]}